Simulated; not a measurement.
{"formula": "Cr3FeAs4", "space_group": "P2/m", "property": "magnetic moments under pressure", "method": {"name": "r²SCAN, from cells of slightly less and more volume with the shape and atoms relaxed, at 0 K", "program": "dft", "known_error": "In our tests of r²SCAN on three strongly magnetic metals, the net moment's fall with pressure was within 12% of the measured one in two of them, but three times too small in YFe₂, and in 29 crystals whose d ln m/d ln V was 1 or more, another meta-GGA found no magnetic order in half, and typically differed by a factor of two in the rest."}, "notes": ["r²SCAN can give V, Cr or Mn moments that are too large, or that the real metal lacks, and may then make it far too soft. In one test, on ten metals in which a third or more of the atoms were of those elements and had at least 1 μB, three bulk moduli were 24 to 43% below the measured ones, and the rest within 18%.", "The remaining notes are on the crystal's structure and ground state.", "r²SCAN puts the magnetic metals Cr, Fe and Co too low in energy beside many of their compounds, so one that has been made can seem unstable, most of all where that element is among its competing phases.", "r²SCAN can give a metal moments that are too large, or that the real one lacks, and can choose the wrong order.", "r²SCAN's large moments on Cr made several metals' volumes over 5% too large in our tests."], "structure": {"cell": {"a": 5.51, "b": 3.712, "c": 6.507, "beta": 90.12}, "sites": [["Cr", "1a", 0, 0, 0], ["Cr", "1d", 0.5, 0, 0], ["Cr", "1f", 0, 0.5, 0.5], ["Fe", "1h", 0.5, 0.5, 0.5], ["As", "2m", 0.2541, 0, 0.6685], ["As", "2n", 0.2527, 0.5, 0.1685]], "relaxed_in": "r²SCAN", "starting_structure": "a calculated one from the Materials Project"}, "values": {"log_moment_slope_with_log_volume": 0.74, "hydrostatic_bulk_modulus_GPa": 99.6}, "ground_state": {"method": "r²SCAN", "program": "dft", "energy_above_hull_meV_per_atom": 33, "magnetic_order": "ferrimagnetic"}, "notes_on_the_results": {"notes": ["With 2% less and more volume (steps of 0.02 in ln V), and the shape and atoms relaxed, in the same magnetic order, the pressure changes by +2.07 and −1.92 GPa, which is a bulk modulus of 99.6 GPa. Each 1% of volume changes a by 0.37%, b by 0.34% and c by 0.29%, and the angles too.", "The integral of the spin density's size, which is 1.66 μB per atom, changes by −1.51% when squeezed and by +1.46% when stretched, so d ln m/d ln V is 0.74. The net moment changes by −0.044 and +0.033 μB per formula unit.", "The remaining notes are on the crystal's structure and ground state.", "The crystal's relaxation began in space group Pm with 8 atoms in the primitive cell, and ended within 0.03 Å of the higher symmetry of space group P2/m."]}, "run_times": {"this_property": ["r²SCAN relaxation in a fixed cell, 7 runs (8 atoms, 640 k-points, spin-polarised): from 28 s (1 step) to 59 s (3 steps) on 16 vCPUs (AMD EPYC), summing to 4.8 min."]}}